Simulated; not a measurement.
{"material": "PdCu₃ on GaN(000-1)", "family": "contacts to nitride semiconductors", "design": {"semiconductor": "GaN", "face": "(000-1)", "contact": "PdCu3"}, "name": "PdCu₃ on GaN(000-1)", "semiconductor": "GaN", "semiconductor_face": "(000-1)", "contact": "PdCu3", "contact_structure": "relaxed from COD 5910109", "contact_space_group": "Pm-3m", "spin": "none, so any magnetic order is left out", "terminating_element": null, "segregated_element": null, "method": "Periodic cells of alternating semiconductor and contact, each with two interfaces and its own orientation of the contact, which takes the strain. The learned potential PET-MAD chose each cell's endings and arrangement. Our DFT code then relaxed all but the semiconductor's middle in r²SCAN (PAW, 480 eV). A barrier joins r²SCAN's Fermi level to the bulk's HSE06 band edges through the electrostatic potential in that middle, with spin–orbit coupling in the valence edge. It is the named face's, and the interface energy is the mean of that face's and the opposite one's. The interface energy is against the bulk semiconductor and the strained contact, whose strain energy is the learned potential's, at the chemical potentials given, which are in the middle of any range that is left free, and against the pure element for any added atoms. That with no reservoir has each cell at the potentials that favour it least, of those that the two crystals allow. A relaxation has settled once its forces are under 0.12 eV/Å and the next step promises under 0.03 eV, or once they are under 0.35 eV/Å and two steps have gained under 0.03 eV.", "check_against_measurements": {"summary": "This method failed its comparison with measurements on such contacts. Against published electron barriers of 13 contacts on GaN and AlN, it was 1.16 eV off (root mean square), though studies of n-type and p-type layers differ by more than that among themselves. Within one study, the difference between two contacts was 1.00 eV off, which is worse than the 0.42 eV of predicting none. AlGaN₂, BN, most compounds and interface energies are unchecked. That comparison came before the search was made to favour stoichiometric faces, and a rerun of most of its cases was still worse than predicting none. The calculated gaps of GaN and AlN are 3.15 and 5.61 eV, against a measured 3.43 (Liu et al., MRS Proceedings) and 6.02 (Physical Review B 82, 075208, 2010). So these values are this method's, and aren't known to be a real contact's.", "properties": {}}, "notes": ["with one cell, the barrier is that of the arrangement found, and another search could give a different one", "on this polar face the barrier is rough, as the potential's slope in the semiconductor's middle is followed in a straight line to the face", "every interface is clean and at 0 K; the search lets the outer 3 to 4 Å of each crystal mix, which for a reactive metal can take up most or all of the contact, as that may be only 11 Å thick", "the search is short and can miss the lowest arrangement, and the barriers have no image lowering or band bending", "the k-mesh is shifted to leave out the zone's centre, so states at a band's very edge aren't sampled; a negative barrier means that the Fermi level lies in the band, and its size is rough", "VASP supplied the band edges' small steps from the k-mesh to the true extrema, and the spin–orbit shift", "in choosing the cells, any more or less N than a stoichiometric face has was priced at whichever end of the semiconductor's range of chemical potentials favours it least", "the search could add or remove outer atoms, so the element that meets the contact needn't be the one that usually ends this face"], "electron_barrier_eV": 1.65, "hole_barrier_eV": 1.5, "hse06_band_gap_eV": 3.15, "interface_energy_J_per_m2": 1.3, "interface_energy_with_no_reservoir_J_per_m2": 1.48, "values_are": "means over the cells", "cells_without_a_result": 0, "barrier_standard_error_eV": 0.27, "barrier_standard_error_is": "from the 0.27 eV by which such a contact's cells usually scatter", "chemical_potentials_against_the_elements_eV": {"Ga": -0.65, "N": -0.65, "Pd": -0.2, "Cu": -0.07}, "cells": [{"contact_face": "(100)", "contact_strains_percent": [6.3, 2.3], "area_angstrom2": 44.0, "formula": "Cu34Ga46N45Pd13", "electron_barrier_eV": 1.65, "hole_barrier_eV": 1.5, "interface_energy_J_per_m2": 1.3, "rough_electron_barrier_at_the_opposite_face_eV": 1.48, "k_mesh": [6, 4, 1], "largest_force_eV_per_angstrom": 0.07, "relaxation_settled": true, "thickest_mixed_layer_angstrom": 0.1, "contact_atoms": 47, "contact_atoms_over_3.6_angstrom_from_the_semiconductors": 31, "structure_from_the_learned_potential": {"lattice_angstrom": [[4.783, 2.761, 0.0], [-6.377, 5.523, 0.0], [2.571, -0.618, 37.536]], "species": ["Cu", "Cu", "Cu", "Cu", "Cu", "Cu", "Cu", "Cu", "Pd", "Pd", "Pd", "Pd", "Ga", "Ga", "Ga", "Ga", "Ga", "N", "N", "N", "N", "N", "Ga", "Ga", "Ga", "Ga", "Ga", "N", "N", "N", "N", "N", "Ga", "Ga", "Ga", "Ga", "Ga", "N", "N", "N", "N", "N", "Ga", "Ga", "Ga", "Ga", "Ga", "N", "N", "N", "N", "N", "Ga", "Ga", "Ga", "Ga", "Ga", "N", "N", "N", "N", "N", "Ga", "Ga", "Ga", "Ga", "Ga", "N", "N", "N", "N", "N", "Ga", "Ga", "Ga", "Ga", "Ga", "N", "N", "N", "N", "N", "Ga", "Ga", "Ga", "Ga", "Ga", "N", "N", "N", "N", "N", "Ga", "Ga", "Ga", "Ga", "Ga", "N", "N", "N", "N", "N", "Cu", "Cu", "Cu", "Cu", "Cu", "Ga", "Pd", "Pd", "Pd", "Cu", "Cu", "Cu", "Cu", "Cu", "Cu", "Cu", "Cu", "Cu", "Pd", "Cu", "Pd", "Cu", "Pd", "Cu", "Cu", "Cu", "Cu", "Cu", "Cu", "Cu", "Pd", "Cu", "Pd", "Cu", "Pd", "Cu"], "cartesian_positions_angstrom": [[-0.313, 5.836, -14.652], [-1.629, 8.111, -14.629], [-2.713, 4.453, -14.627], [-1.388, 2.178, -14.621], [1.006, 3.544, -14.616], [-4.043, 6.736, -14.604], [1.566, 5.344, -12.96], [-2.214, 6.305, -12.97], [2.886, 3.065, -12.883], [0.461, 1.695, -12.841], [-0.89, 4.093, -12.857], [-4.551, 4.811, -12.832], [0.01, 0.016, -10.791], [-0.01, 5.535, -10.773], [-1.567, 2.744, -10.74], [-3.2, 5.503, -10.716], [1.588, 2.749, -10.705], [-1.604, 6.451, -10.087], [-3.18, 3.658, -10.065], [3.198, 3.681, -10.053], [0.013, 3.693, -10.05], [-4.778, 6.433, -10.03], [-1.596, 6.445, -8.108], [-3.187, 3.67, -8.096], [3.193, 3.678, -8.088], [0.001, 3.684, -8.087], [1.592, 0.914, -8.079], [-3.183, 5.514, -7.469], [-0.004, 5.525, -7.468], [-1.592, 2.758, -7.463], [1.595, 2.759, -7.46], [4.781, 2.754, -7.46], [-3.186, 5.52, -5.509], [-1.593, 2.76, -5.505], [-0.0, 5.525, -5.508], [0.0, -0.003, -5.504], [1.595, 2.761, -5.503], [-4.782, 6.44, -4.874], [-3.188, 3.68, -4.874], [-1.595, 6.44, -4.872], [3.189, 3.68, -4.872], [-0.0, 3.683, -4.874], [-4.783, 6.443, -2.917], [-3.188, 3.682, -2.917], [-1.594, 6.443, -2.917], [3.188, 3.682, -2.917], [0.0, 3.682, -2.917], [-3.188, 5.522, -2.277], [-1.594, 2.761, -2.277], [0.0, 5.522, -2.277], [0.0, 0.0, -2.277], [1.594, 2.761, -2.277], [-3.188, 5.522, -0.32], [-1.594, 2.761, -0.32], [0.0, 5.522, -0.32], [0.0, 0.0, -0.32], [1.594, 2.761, -0.32], [-4.783, 6.443, 0.32], [-3.188, 3.682, 0.32], [-1.594, 6.443, 0.32], [3.188, 3.682, 0.32], [0.0, 3.682, 0.32], [-4.783, 6.443, 2.277], [-3.188, 3.682, 2.277], [-1.594, 6.443, 2.277], [3.188, 3.682, 2.277], [0.0, 3.682, 2.277], [-3.188, 5.522, 2.917], [-1.594, 2.761, 2.917], [0.0, 5.522, 2.917], [0.0, 0.0, 2.917], [1.594, 2.761, 2.917], [-3.187, 5.527, 4.87], [-1.593, 2.763, 4.868], [-0.001, 5.526, 4.87], [0.001, 0.003, 4.874], [1.595, 2.764, 4.871], [-4.781, 6.446, 5.508], [-3.188, 3.683, 5.503], [-1.594, 6.444, 5.51], [3.187, 3.686, 5.507], [-0.001, 3.684, 5.507], [0.002, 3.686, 7.459], [-3.188, 3.687, 7.454], [3.188, 3.685, 7.463], [1.594, 0.924, 7.466], [-1.596, 6.445, 7.468], [-0.003, 0.005, 8.084], [0.008, 5.524, 8.092], [1.59, 2.769, 8.097], [-3.192, 5.517, 8.1], [-1.597, 2.77, 8.102], [0.012, 5.553, 10.045], [-6.362, 5.531, 10.048], [-1.593, 2.766, 10.05], [1.617, 2.769, 10.057], [-3.173, 5.536, 10.064], [-1.582, 6.449, 10.632], [1.596, 0.927, 10.668], [3.19, 3.691, 10.688], [-0.002, 3.699, 10.686], [-3.193, 3.67, 10.777], [3.581, 3.096, 12.529], [-1.558, 6.244, 12.542], [1.363, 1.398, 12.542], [-3.894, 4.643, 12.518], [-2.621, 2.492, 12.522], [-0.113, 3.767, 12.601], [-1.958, 4.315, 14.244], [1.698, 3.361, 14.256], [-5.73, 5.218, 14.304], [-0.674, 1.98, 14.297], [0.374, 5.692, 14.291], [-3.312, 6.598, 14.311], [1.194, 1.537, 16.015], [-3.843, 4.756, 15.999], [-1.467, 6.135, 16.018], [-0.137, 3.837, 16.02], [-2.534, 2.461, 15.992], [3.573, 2.917, 16.014], [-5.712, 5.218, 17.734], [-3.325, 6.597, 17.738], [-1.999, 4.296, 17.736], [0.398, 5.68, 17.732], [1.727, 3.378, 17.736], [-0.67, 1.995, 17.732], [1.192, 1.531, 19.46], [-3.859, 4.757, 19.462], [-1.464, 6.144, 19.457], [-0.134, 3.836, 19.453], [-2.528, 2.458, 19.46], [3.59, 2.915, 19.459], [-5.714, 5.215, 21.198], [-3.323, 6.598, 21.186], [-1.989, 4.304, 21.171], [0.39, 5.675, 21.182], [1.727, 3.373, 21.173], [-0.664, 1.995, 21.178]]}, "structure_relaxed_in_r2scan": {"lattice_angstrom": [[4.783, 2.761, 0.0], [-6.377, 5.523, 0.0], [2.576, -0.629, 37.503]], "species": ["Cu", "Cu", "Cu", "Cu", "Cu", "Cu", "Cu", "Cu", "Pd", "Pd", "Pd", "Pd", "Ga", "Ga", "Ga", "Ga", "Ga", "N", "N", "N", "N", "N", "Ga", "Ga", "Ga", "Ga", "Ga", "N", "N", "N", "N", "N", "Ga", "Ga", "Ga", "Ga", "Ga", "N", "N", "N", "N", "N", "Ga", "Ga", "Ga", "Ga", "Ga", "N", "N", "N", "N", "N", "Ga", "Ga", "Ga", "Ga", "Ga", "N", "N", "N", "N", "N", "Ga", "Ga", "Ga", "Ga", "Ga", "N", "N", "N", "N", "N", "Ga", "Ga", "Ga", "Ga", "Ga", "N", "N", "N", "N", "N", "Ga", "Ga", "Ga", "Ga", "Ga", "N", "N", "N", "N", "N", "Ga", "Ga", "Ga", "Ga", "Ga", "N", "N", "N", "N", "N", "Cu", "Cu", "Cu", "Cu", "Cu", "Ga", "Pd", "Pd", "Pd", "Cu", "Cu", "Cu", "Cu", "Cu", "Cu", "Cu", "Cu", "Cu", "Pd", "Cu", "Pd", "Cu", "Pd", "Cu", "Cu", "Cu", "Cu", "Cu", "Cu", "Cu", "Pd", "Cu", "Pd", "Cu", "Pd", "Cu"], "cartesian_positions_angstrom": [[-0.316, 5.848, -14.642], [-1.63, 8.12, -14.62], [-2.716, 4.464, -14.614], [-1.387, 2.191, -14.611], [1.002, 3.56, -14.602], [-4.048, 6.742, -14.587], [1.565, 5.367, -12.967], [-2.207, 6.318, -12.974], [2.882, 3.077, -12.879], [0.456, 1.703, -12.842], [-0.886, 4.108, -12.844], [-4.555, 4.821, -12.82], [0.019, 0.016, -10.807], [0.006, 5.536, -10.787], [-1.572, 2.742, -10.758], [-3.188, 5.504, -10.732], [1.585, 2.736, -10.712], [-1.589, 6.453, -10.085], [-3.173, 3.662, -10.056], [3.2, 3.677, -10.06], [0.011, 3.69, -10.052], [-4.77, 6.427, -10.021], [-1.594, 6.445, -8.12], [-3.187, 3.671, -8.104], [3.193, 3.675, -8.101], [-0.002, 3.685, -8.097], [1.593, 0.91, -8.084], [-3.18, 5.515, -7.463], [-0.004, 5.525, -7.462], [-1.592, 2.755, -7.46], [1.594, 2.76, -7.46], [4.78, 2.753, -7.455], [-3.185, 5.519, -5.51], [-1.594, 2.758, -5.508], [-0.001, 5.523, -5.51], [-0.001, -0.004, -5.506], [1.594, 2.76, -5.507], [-4.782, 6.44, -4.872], [-3.188, 3.679, -4.871], [-1.594, 6.44, -4.868], [3.188, 3.68, -4.868], [-0.001, 3.681, -4.871], [-4.783, 6.443, -2.917], [-3.188, 3.682, -2.917], [-1.594, 6.443, -2.917], [3.188, 3.682, -2.917], [0.0, 3.682, -2.917], [-3.188, 5.522, -2.277], [-1.594, 2.761, -2.277], [0.0, 5.522, -2.277], [0.0, 0.0, -2.277], [1.594, 2.761, -2.277], [-3.188, 5.522, -0.32], [-1.594, 2.761, -0.32], [0.0, 5.522, -0.32], [0.0, 0.0, -0.32], [1.594, 2.761, -0.32], [-4.783, 6.443, 0.32], [-3.188, 3.682, 0.32], [-1.594, 6.443, 0.32], [3.188, 3.682, 0.32], [0.0, 3.682, 0.32], [-4.783, 6.443, 2.277], [-3.188, 3.682, 2.277], [-1.594, 6.443, 2.277], [3.188, 3.682, 2.277], [0.0, 3.682, 2.277], [-3.188, 5.522, 2.917], [-1.594, 2.761, 2.917], [0.0, 5.522, 2.917], [0.0, 0.0, 2.917], [1.594, 2.761, 2.917], [-3.188, 5.526, 4.872], [-1.595, 2.764, 4.87], [-0.001, 5.526, 4.872], [0.0, 0.003, 4.875], [1.594, 2.764, 4.873], [-4.781, 6.447, 5.508], [-3.188, 3.684, 5.504], [-1.595, 6.445, 5.509], [3.187, 3.687, 5.508], [-0.002, 3.684, 5.506], [-0.0, 3.688, 7.46], [-3.189, 3.69, 7.457], [3.187, 3.688, 7.465], [1.593, 0.925, 7.468], [-1.597, 6.447, 7.468], [-0.004, 0.006, 8.086], [0.007, 5.527, 8.091], [1.589, 2.771, 8.095], [-3.191, 5.521, 8.102], [-1.597, 2.772, 8.104], [0.008, 5.555, 10.048], [-6.367, 5.533, 10.053], [-1.597, 2.771, 10.056], [1.61, 2.773, 10.057], [-3.176, 5.538, 10.071], [-1.584, 6.453, 10.638], [1.59, 0.933, 10.66], [3.185, 3.693, 10.684], [-0.005, 3.705, 10.687], [-3.197, 3.676, 10.768], [3.557, 3.08, 12.522], [-1.568, 6.24, 12.544], [1.379, 1.377, 12.535], [-3.867, 4.623, 12.525], [-2.599, 2.491, 12.537], [-0.116, 3.777, 12.607], [-1.949, 4.311, 14.245], [1.691, 3.354, 14.255], [-5.723, 5.215, 14.298], [-0.667, 1.968, 14.304], [0.379, 5.69, 14.309], [-3.308, 6.598, 14.322], [1.2, 1.534, 16.017], [-3.837, 4.75, 16.0], [-1.468, 6.131, 16.02], [-0.138, 3.833, 16.032], [-2.529, 2.456, 15.997], [3.571, 2.918, 16.012], [-5.712, 5.215, 17.718], [-3.324, 6.595, 17.737], [-2.001, 4.293, 17.732], [0.398, 5.679, 17.732], [1.727, 3.375, 17.728], [-0.667, 1.991, 17.731], [1.193, 1.525, 19.454], [-3.863, 4.758, 19.455], [-1.462, 6.145, 19.45], [-0.133, 3.835, 19.448], [-2.528, 2.454, 19.454], [3.592, 2.912, 19.45], [-5.715, 5.214, 21.189], [-3.32, 6.598, 21.173], [-1.99, 4.301, 21.153], [0.387, 5.675, 21.167], [1.727, 3.373, 21.154], [-0.661, 1.994, 21.164]]}}], "notes_on_the_results": {"notes": ["the search could add or remove atoms at the chemical potentials given, as if from a reservoir, and the interface energy includes what that gained; had the two crystals been their only source, with pure elements left over, the same cells would give 1.48 J/m², or less if those elements reacted in turn"]}, "run_times": ["structure search with the learned potential PET-MAD, 3 runs (82 to 188 atoms): 325 to 766 s each on 16 vCPUs (Intel Xeon).", "r²SCAN relaxation in our DFT code (138 atoms): 292 s on 16 vCPUs (AMD EPYC).", "r²SCAN single point in our DFT code (138 atoms): 905 s on 16 vCPUs (AMD EPYC)."]}